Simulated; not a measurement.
{"subject": "Diffusion of B as an interstitial along the coincidence interface of Si-terminated CoSi2(111) with Si-terminated 3C-SiC(111)", "series": ["Interstitials diffusing along the coincidence interface of Si-terminated CoSi2(111) with Si-terminated 3C-SiC(111), in which the moving element changes", "Diffusion of B as an interstitial along interfaces of CoSi2 (fluorite), in which the liner or cap changes"], "method": "Plane-wave PAW r²SCAN, at a cutoff of 510 eV, with no spin–orbit coupling, zero-point energy, tunnelling or entropy. The periodic cell has 212 sites and one defect, 11.3 Å from its images. Its size is fixed, as are the atoms at its second interface, 12.5 Å away through the CoSi2 and 10.1 Å on the other side. The perfect crystal's cell has 96 sites, and meshes that are about as dense. A learned potential proposed the defect's forms and the hops between them, some of several atoms at once, from 4.5 Å into the CoSi2, where heights are negative, to 1.0 Å beyond the interface. The guest wasn't tried on the sites of the SiC or inside that, where it may lie lower. An optimiser of ours then relaxed on r²SCAN's forces the forms that might be lowest, and the forms and saddles of the lowest routes, aiming at 0.03 eV/Å, on 4 k-points and with a Gaussian smearing of 0.25 eV. Those runs had no spin. Hops in which atoms pass from site to site in a ring round the cell, or that take an antisite about half its width from the rest of the defect, were left out. Each relaxed hop was traced from end to end, in steps that move no atom by more than about 1 Å, so a short one may have no points but its ends and its top. No frequencies were calculated. Each energy is a single point on 25 k-points, with a search for lower electronic states, extrapolated from a smearing of 0.15 eV. There the program solves a few k-points and interpolates to the rest, and the search's trials take a coarser mesh. The other methods are such single points on r²SCAN's deciding structures, on 25 k-points, scaled to their own volume of CoSi2: PBEsol (390 eV, lengths × 0.9993) and RPBE (390 eV, lengths × 1.0144). Lengths, charges and moments are r²SCAN's. A route is a chain of hops that carries B on without end, at least partly along the named direction, and its migration barrier is its highest point over that defect's lowest form. Each migration barrier counts from the lowest state in its own cell, so where the interface binds the mover it can have a higher one than the crystal and still carry more.", "known_errors": "In random cases without a gap, a second search, twice as hard and on another potential, changed the easiest direction's value by 0.03 eV on average (2% of the mean value), and by over 0.1 eV in 4 of 32, and the other direction's by 0.02 eV on average (1% of the mean value), and by over 0.1 eV in 3 of 32. In tests, mostly of metals' grain boundaries, a new search in a cell of about twice the area changed the easiest direction's value by 0.15 eV on average (8% of the mean value), and by over 0.1 eV in 7 of 12, and the other direction's by 0.13 eV on average (6% of the mean value), and by over 0.1 eV in 3 of 11. One ordered boundary or interface at 0 K isn't a real one, which is more disordered and has many routes. ", "lab_check": "This sort missed its lab check, of activation energies along wires' interfaces. Differences between liners or caps were off by 0.39 eV, or 128% of their measured size. Real liners and caps are often amorphous, and ours are crystals.", "clean_interface": {"method": "r²SCAN", "surface_cells_of_wire_and_partner": [9, 13], "angle_between_their_shortest_lattice_vectors_deg": 13.9, "wire_strain_percent": 0, "partner_principal_strains_percent": [1.5, 1.5], "wire_thickness_A": 12.5, "partner_thickness_A": 10.2, "wire_atoms_in_a_full_layer": 27, "wire_atoms_added_at_the_interface": 0, "wires_outer_layers": [{"atoms": 27, "spacing_from_the_partners_first_layer_A": 2.81}], "pairs_across_the_interface": {"Co-C": {"shortest_A": 3.48}, "Co-Si": {"shortest_A": 2.53, "within_2.84_A": {"pairs_per_nm2": 5.4, "mean_A": 2.58}}, "Si-C": {"shortest_A": 2.94}, "Si-Si": {"shortest_A": 2.36, "within_2.66_A": {"pairs_per_nm2": 8.2, "mean_A": 2.46}}}, "a_layer_of_the_wire": "It has 3 planes, over which its values are means. The outermost plane is 2.18 Å from the partner's first layer.", "work_of_separation_J_m2": 2.98, "work_of_parting_one_layer_within_the_wire_J_m2": 3.09, "found_by": "learned potentials' searches over translations and the number of the wire's formula units, with the lowest forms relaxed in r²SCAN. The orientation and termination were chosen, and the interface was kept sharp."}, "doubts": ["Some of these results are doubtful; see the notes after them."], "in_the_perfect_crystal": [{"defect": "B as an interstitial", "searched": {"PET-MAD": {"starts": 27, "forms": 3, "paths": 43}, "r²SCAN": {"forms": 3, "paths": 2, "further_tops_looked_at": 3}}, "forms": [{"form": "A", "B": {"neighbours_A": {"Si": [2.19, 2.24, 2.27, 2.28, 2.28, 2.32, 2.32, 2.32]}, "next_atom_beyond_those_A": 3.66, "Voronoi_volume_A3": 10.2, "Bader_charge_e": -1.62}, "antisites": ["B on Co"], "atoms_between_sites": ["Co"], "host_atoms_well_off_their_sites": 1, "over_the_lowest_form_eV": {"r²SCAN": 0.0}}, {"form": "B", "B": {"neighbours_A": {"Si": [1.87, 2.26, 2.27, 2.27], "Co": [2.05, 2.05, 2.05]}, "next_atom_beyond_those_A": 2.8, "Voronoi_volume_A3": 9.2, "Bader_charge_e": -0.98}, "over_the_lowest_form_eV": {"r²SCAN": 1.61}}, {"form": "C", "B": {"neighbours_A": {"Co": [1.84], "Si": [1.9]}, "next_atom_beyond_those_A": 2.27, "Voronoi_volume_A3": 11.7, "Bader_charge_e": -0.82}, "antisites": ["B on Si"], "atoms_between_sites": ["Si"], "host_atoms_well_off_their_sites": 1, "over_the_lowest_form_eV": {"r²SCAN": 2.42}}], "main_hops": [{"hop": 1, "between_forms": ["B", "B"], "atoms_that_move_A": [["B", 1.09]], "B_at_the_top": {"neighbours_A": {"Si": [2.01, 2.02], "Co": [2.05, 2.06]}, "next_atom_beyond_those_A": 2.5, "Voronoi_volume_A3": 9.5, "Bader_charge_e": -0.86}, "top_over_its_two_ends_eV": {"r²SCAN": [0.39, 0.39]}, "top_over_the_lowest_form_eV": {"r²SCAN": 2.0}}, {"hop": 2, "between_forms": ["B", "C"], "atoms_that_move_A": [["B", 1.26], ["Si", 1.16]], "B_at_the_top": {"neighbours_A": {"Co": [1.84], "Si": [1.9]}, "next_atom_beyond_those_A": 2.27, "Voronoi_volume_A3": 11.7, "Bader_charge_e": -0.82}, "top": "Its higher end, as no barrier was found between the two.", "top_over_its_two_ends_eV": {"r²SCAN": [0.81, -0.01]}, "top_over_the_lowest_form_eV": {"r²SCAN": 2.42}}], "lowest_route_in_any_direction": {"hops_in_a_repeat": 4, "repeat_A": 3.76, "highest_hop": 2, "migration_barrier_eV": {"r²SCAN": 2.42, "PBEsol": 2.4, "RPBE": 2.08}}}], "at_the_interface": [{"defect": "B as an interstitial", "searched": {"PET-MAD": {"starts": 148, "forms": 63, "paths": 283}, "r²SCAN": {"forms": 8, "paths": 7, "further_tops_looked_at": 3}}, "forms": [{"form": "A", "B": {"height_A": -0.71, "neighbours_A": {"Si": [1.97, 1.98, 2.32, 2.32, 2.32], "Co": [2.25, 2.25, 2.25]}, "next_atom_beyond_those_A": 3.11, "Voronoi_volume_A3": 9.7, "Bader_charge_e": -1.4}, "over_the_lowest_form_eV": {"r²SCAN": 0.0}}, {"form": "B", "B": {"height_A": -0.94, "neighbours_A": {"Co": [1.95, 2.1, 2.52], "Si": [2.12, 2.13, 2.21]}, "next_atom_beyond_those_A": 3.05, "Voronoi_volume_A3": 11.5}, "antisites": ["B on Si"], "atoms_between_sites": ["Si"], "host_atoms_well_off_their_sites": 1, "over_the_lowest_form_eV": {"r²SCAN": 1.42}}, {"form": "C", "B": {"height_A": -0.36, "neighbours_A": {"Co": [1.92], "Si": [2.12, 2.12, 2.16, 2.17, 2.3]}, "next_atom_beyond_those_A": 2.64, "Voronoi_volume_A3": 10.0, "Bader_charge_e": -1.32}, "atoms_between_sites": ["B", "Co"], "host_atoms_well_off_their_sites": 1, "over_the_lowest_form_eV": {"r²SCAN": 1.82}}, {"form": "D", "B": {"height_A": 0.04, "neighbours_A": {"C": [1.66], "Co": [1.93], "Si": [2.08, 2.19]}, "next_atom_beyond_those_A": 2.27, "Voronoi_volume_A3": 10.5, "Bader_charge_e": 0.11}, "over_the_lowest_form_eV": {"r²SCAN": 2.32}}, {"form": "E", "B": {"height_A": -0.4, "neighbours_A": {"Co": [1.86], "Si": [2.09, 2.11, 2.2, 2.26, 2.34], "C": [2.44]}, "next_atom_beyond_those_A": 2.97, "Voronoi_volume_A3": 10.6, "Bader_charge_e": -1.13}, "over_the_lowest_form_eV": {"r²SCAN": 2.56}}, {"form": "F", "B": {"height_A": -1.02, "neighbours_A": {"Si": [1.93, 2.18, 2.18, 2.18], "Co": [2.2, 2.2, 2.2]}, "next_atom_beyond_those_A": 2.87, "Voronoi_volume_A3": 10.2, "Bader_charge_e": -1.1}, "over_the_lowest_form_eV": {"r²SCAN": 2.81}}], "main_hops": [{"hop": 1, "between_forms": ["C", "B"], "atoms_that_move_A": [["B", 2.46], ["Si", 1.89]], "B_at_the_top": {"height_A": -0.54, "neighbours_A": {"Co": [1.84], "Si": [1.94, 2.02, 2.03]}, "next_atom_beyond_those_A": 2.59, "Voronoi_volume_A3": 11.2, "Bader_charge_e": -1.63, "moment_muB": 0.01}, "top_over_its_two_ends_eV": {"r²SCAN": [0.68, 1.09]}, "top_over_the_lowest_form_eV": {"r²SCAN": 2.51}}, {"hop": 2, "between_forms": ["D", "E"], "atoms_that_move_A": [["B", 0.6]], "B_at_the_top": {"height_A": -0.4, "neighbours_A": {"Co": [1.86], "Si": [2.09, 2.11, 2.2, 2.26, 2.34], "C": [2.44]}, "next_atom_beyond_those_A": 2.97, "Voronoi_volume_A3": 10.6, "Bader_charge_e": -1.13}, "top": "Its higher end, as no barrier was found between the two.", "top_over_its_two_ends_eV": {"r²SCAN": [0.25, 0.0]}, "top_over_the_lowest_form_eV": {"r²SCAN": 2.56}}, {"hop": 3, "between_forms": ["E", "B"], "atoms_that_move_A": [["Si", 2.0], ["B", 1.91]], "B_at_the_top": {"height_A": -0.45, "neighbours_A": {"Co": [1.82], "Si": [1.96, 2.04, 2.08]}, "next_atom_beyond_those_A": 2.52, "Voronoi_volume_A3": 10.9, "Bader_charge_e": -1.44}, "top_over_its_two_ends_eV": {"r²SCAN": [0.06, 1.21]}, "top_over_the_lowest_form_eV": {"r²SCAN": 2.62}}, {"hop": 4, "between_forms": ["D", "F"], "atoms_that_move_A": [["B", 2.33]], "B_at_the_top": {"height_A": -0.49, "neighbours_A": {"Co": [1.85], "Si": [2.0, 2.04, 2.1]}, "next_atom_beyond_those_A": 2.4, "Voronoi_volume_A3": 11.0, "Bader_charge_e": -1.39}, "top_over_its_two_ends_eV": {"r²SCAN": [0.71, 0.22]}, "top_over_the_lowest_form_eV": {"r²SCAN": 3.03}}], "lowest_route_along_[-101]": {"highest_hop": 4, "migration_barrier_eV": {"r²SCAN": 3.03, "PBEsol": 2.64, "RPBE": 2.73}}, "lowest_route_along_[1-21]": {"highest_hop": 4, "migration_barrier_eV": {"r²SCAN": 3.03, "PBEsol": 2.64, "RPBE": 2.73}}}], "result": {"in the perfect crystal": {"migration_barrier_eV": {"r²SCAN": 2.42, "PBEsol": 2.4, "RPBE": 2.08}}, "along [-101]": {"migration_barrier_eV": {"r²SCAN": 3.03, "PBEsol": 2.64, "RPBE": 2.73}}, "along [1-21]": {"migration_barrier_eV": {"r²SCAN": 3.03, "PBEsol": 2.64, "RPBE": 2.73}}, "segregation_energy_eV_negative_if_bound": {"r²SCAN": -1.42, "PBEsol": -1.15, "RPBE": -1.38}, "easiest_top_over_the_lowest_state_in_the_perfect_crystal_eV": {"r²SCAN": 1.61, "PBEsol": 1.49, "RPBE": 1.35}, "easiest_direction_less_the_perfect_crystal_eV": {"r²SCAN": 0.61, "PBEsol": 0.24, "RPBE": 0.65}, "agreement": "The methods agree on the sign. In r²SCAN, PBEsol and RPBE the migration barrier is higher along the interface. They span 0.41 eV, or 63% of the largest.", "with_the_segregation_energy_counted": {"about": "That difference plus the segregation energy is the change in the activation energy of the flux that this defect carries, while it's dilute and in equilibrium with the perfect crystal. A strongly bound one soon fills its sites, and then gains less. Another defect may carry more.", "easiest_direction_less_the_perfect_crystal_eV": {"r²SCAN": -0.8, "PBEsol": -0.91, "RPBE": -0.73}, "agreement": "The methods agree on the sign. In r²SCAN, PBEsol and RPBE that flux has a lower activation energy along the interface. They span 0.18 eV, or 20% of the largest."}, "log10_rates": {"about": "The common logarithm of (kT/h) exp(−E/kT), per second, with that migration barrier as E. The prefactor is assumed, and entropies and correlation are left out, so it may be off by a few powers of ten. It's for a defect that is already there.", "at_100_C": {"easiest direction": {"r²SCAN": -28.0, "PBEsol": -22.8, "RPBE": -24.0, "spread": 5.2}, "perfect crystal": {"r²SCAN": -19.8, "PBEsol": -19.5, "RPBE": -15.2, "spread": 4.6}}, "at_400_C": {"easiest direction": {"r²SCAN": -9.5, "PBEsol": -6.6, "RPBE": -7.3, "spread": 2.9}, "perfect crystal": {"r²SCAN": -5.0, "PBEsol": -4.8, "RPBE": -2.4, "spread": 2.6}}}}, "structures": {"of": "B as an interstitial, at the interface, relaxed in r²SCAN", "cell_A": [[11.2757, 0.0, 0.0], [-5.6379, 9.765, 0.0], [0.0, 0.0, 22.6216]], "interface_at_z_A": 11.31, "symbols": "Si Si Si Si Si Si Si Si Si Co Co Co Co Co Co Co Co Co Si Si Si Si Si Si Si Si Si Si Si Si Si Si Si Si Si Si Si Si Si Si C C C C C C C C C C C C C Si Si Si Si Si Si Si Si Si Co Co Co Co Co Co Co Co Co Si Si Si Si Si Si Si Si Si Si Si Si Si Si Si Si Si Si Co Co Co Co Co Co Co Co Co Si Si Si Si Si Si Si Si Si Si Si Si Si Si Si Si Si Si Co Co Co Co Co Co Co Co Co Si Si Si Si Si Si Si Si Si Si Si Si Si Si Si Si Si Si Si Si Si Si C C C C C C C C C C C C C Si Si Si Si Si Si Si Si Si Si Si Si Si C C C C C C C C C C C C C Si Si Si Si Si Si Si Si Si Si Si Si Si C C C C C C C C C C C C C B", "lowest_form_A": [[0.0, 0.0, 22.28], [-1.45, 3.33, 22.35], [-3.43, 6.1, 22.3], [-2.02, 9.36, 22.35], [2.08, 3.74, 22.3], [0.0, 6.51, 22.53], [1.36, 9.69, 22.3], [5.64, 3.26, 22.18], [3.49, 6.84, 22.35], [3.52, 9.18, 0.22], [7.62, 2.18, 0.18], [5.58, 5.51, 0.18], [-4.07, 8.22, 0.22], [0.56, 2.13, 0.22], [-1.73, 5.23, 0.85], [-0.24, 8.65, 0.85], [3.72, 2.08, 0.18], [1.98, 5.65, 0.85], [9.61, 1.35, 1.14], [7.44, 4.28, 1.16], [5.31, 7.64, 1.14], [2.0, 0.78, 1.14], [0.26, 4.25, 1.18], [-2.08, 7.42, 1.18], [5.62, 1.18, 1.16], [3.86, 4.31, 1.16], [1.83, 7.86, 1.18], [9.04, 2.17, 20.0], [0.0, 0.0, 19.83], [0.77, 2.98, 19.95], [-3.44, 7.62, 19.95], [3.0, 0.85, 20.0], [3.9, 3.78, 19.94], [-1.33, 5.28, 19.96], [-0.4, 8.28, 19.96], [6.06, 1.49, 19.94], [6.96, 4.5, 19.94], [1.74, 5.97, 19.96], [2.68, 8.94, 19.95], [4.88, 6.74, 20.0], [-0.99, 3.49, 20.52], [1.18, 1.27, 20.56], [2.13, 4.2, 20.49], [-2.11, 8.88, 20.52], [4.35, 2.07, 20.63], [5.26, 4.96, 20.63], [0.0, 6.51, 20.6], [0.94, 9.51, 20.49], [7.31, 2.73, 20.63], [-3.06, 5.83, 20.49], [3.12, 7.15, 20.52], [9.59, 0.39, 20.56], [6.15, 8.11, 20.56], [-3.86, 8.56, 2.62], [0.16, 2.14, 2.62], [-1.92, 5.46, 2.99], [0.05, 8.7, 2.99], [3.75, 2.15, 2.6], [1.87, 5.37, 2.99], [3.71, 8.82, 2.62], [7.54, 2.17, 2.6], [5.62, 5.44, 2.6], [5.52, 7.6, 3.39], [9.46, 1.19, 3.39], [7.47, 4.34, 3.43], [-1.89, 7.65, 3.46], [1.94, 0.98, 3.39], [-0.04, 4.3, 3.45], [1.93, 7.58, 3.46], [5.67, 1.13, 3.43], [3.78, 4.3, 3.43], [0.0, 0.0, 4.21], [9.36, 3.27, 4.31], [7.44, 6.54, 4.25], [3.79, 0.03, 4.31], [1.9, 3.17, 4.25], [0.0, 6.51, 4.31], [7.58, 0.06, 4.25], [5.64, 3.26, 4.25], [3.77, 6.47, 4.31], [-1.88, 7.59, 5.77], [1.89, 1.06, 5.72], [0.01, 4.34, 5.77], [1.88, 7.6, 5.77], [5.63, 1.08, 5.76], [3.76, 4.36, 5.76], [5.62, 7.6, 5.73], [9.42, 1.1, 5.73], [7.53, 4.34, 5.76], [-3.75, 6.51, 6.54], [0.0, 0.0, 6.49], [-1.84, 3.26, 6.58], [0.0, 6.51, 6.58], [-1.89, 9.73, 6.58], [1.88, 3.26, 6.54], [3.74, 6.54, 6.58], [1.88, 9.76, 6.54], [5.64, 3.26, 6.52], [-3.76, 8.65, 7.34], [0.04, 2.18, 7.34], [-1.86, 5.42, 7.36], [-0.0, 8.67, 7.36], [3.77, 2.16, 7.23], [1.88, 5.44, 7.36], [3.74, 8.71, 7.34], [7.53, 2.18, 7.23], [5.63, 5.43, 7.23], [0.0, 6.51, 8.84], [-1.93, 9.69, 8.84], [1.92, 3.31, 8.82], [3.72, 6.59, 8.84], [7.45, 0.01, 8.82], [5.64, 3.26, 8.79], [7.55, 6.45, 8.82], [0.0, 0.0, 8.62], [-1.78, 3.25, 8.84], [-1.78, 5.37, 9.79], [-3.92, 8.57, 9.78], [0.18, 2.08, 9.78], [1.88, 5.54, 9.79], [-0.1, 8.62, 9.79], [3.76, 2.15, 9.44], [5.62, 5.44, 9.44], [3.75, 8.88, 9.78], [7.54, 2.19, 9.44], [-1.98, 7.53, 10.23], [2.08, 0.98, 10.3], [0.11, 4.29, 10.23], [1.88, 7.72, 10.23], [5.67, 1.12, 10.16], [3.78, 4.3, 10.16], [5.45, 7.48, 10.3], [9.39, 1.31, 10.3], [7.47, 4.35, 10.16], [-3.44, 7.6, 12.41], [-1.36, 5.28, 12.28], [-0.38, 8.3, 12.28], [0.78, 2.98, 12.41], [1.75, 5.95, 12.28], [2.67, 8.95, 12.41], [2.99, 0.81, 12.5], [3.9, 3.78, 12.46], [4.84, 6.78, 12.5], [0.0, 0.0, 12.58], [6.06, 1.49, 12.46], [6.96, 4.5, 12.46], [9.09, 2.18, 12.5], [-2.13, 8.82, 13.03], [0.0, 6.51, 12.92], [0.92, 9.51, 13.02], [2.14, 4.22, 13.02], [3.07, 7.2, 13.03], [9.54, 0.45, 13.14], [4.33, 2.02, 13.07], [5.23, 5.01, 13.07], [6.12, 8.04, 13.14], [1.26, 1.28, 13.14], [7.36, 2.73, 13.07], [-3.05, 5.81, 13.02], [-0.93, 3.51, 13.03], [-3.02, 5.78, 14.93], [-0.89, 3.52, 14.92], [0.0, 6.51, 14.85], [1.29, 1.28, 15.0], [2.15, 4.26, 14.93], [3.04, 7.23, 14.92], [-2.14, 8.78, 14.92], [4.33, 2.02, 14.96], [5.22, 5.01, 14.96], [6.11, 8.01, 15.0], [0.88, 9.5, 14.93], [7.37, 2.74, 14.96], [9.53, 0.47, 15.0], [-1.72, 7.02, 15.52], [0.42, 4.77, 15.52], [1.31, 7.74, 15.52], [2.6, 2.52, 15.58], [3.48, 5.5, 15.56], [4.35, 8.48, 15.57], [4.78, 0.26, 15.56], [5.64, 3.26, 15.57], [6.53, 6.26, 15.58], [-3.87, 9.29, 15.57], [7.8, 0.98, 15.58], [8.67, 4.01, 15.56], [-0.46, 1.76, 15.57], [8.68, 3.99, 17.46], [-0.46, 1.76, 17.44], [0.42, 4.77, 17.43], [-3.88, 9.29, 17.44], [2.58, 2.53, 17.46], [3.48, 5.52, 17.46], [-1.72, 7.02, 17.43], [4.76, 0.26, 17.46], [5.64, 3.26, 17.45], [6.54, 6.26, 17.46], [1.31, 7.74, 17.43], [7.8, 0.97, 17.46], [4.35, 8.48, 17.44], [-1.3, 5.27, 18.06], [0.83, 3.01, 18.05], [1.73, 6.0, 18.06], [3.02, 0.8, 18.09], [3.91, 3.77, 18.07], [4.82, 6.75, 18.09], [-0.42, 8.26, 18.06], [6.06, 1.5, 18.07], [6.95, 4.49, 18.07], [-3.44, 7.55, 18.05], [2.62, 8.97, 18.05], [9.08, 2.22, 18.09], [0.0, 0.0, 17.98], [-5.63, 9.77, 10.6]], "top_of_the_easiest_route_A": [[0.0, 0.0, 22.28], [-1.45, 3.33, 22.35], [-3.43, 6.1, 22.3], [-2.02, 9.36, 22.35], [2.08, 3.74, 22.3], [0.0, 6.51, 22.53], [1.36, 9.69, 22.3], [5.64, 3.26, 22.18], [3.49, 6.84, 22.35], [3.52, 9.18, 0.22], [7.62, 2.18, 0.18], [5.58, 5.51, 0.18], [-4.07, 8.22, 0.22], [0.56, 2.13, 0.22], [-1.73, 5.23, 0.85], [-0.24, 8.65, 0.85], [3.72, 2.08, 0.18], [1.98, 5.65, 0.85], [9.61, 1.35, 1.14], [7.44, 4.28, 1.16], [5.31, 7.64, 1.14], [2.0, 0.78, 1.14], [0.26, 4.25, 1.18], [-2.08, 7.42, 1.18], [5.62, 1.18, 1.16], [3.86, 4.31, 1.16], [1.83, 7.86, 1.18], [9.04, 2.17, 20.0], [0.0, 0.0, 19.83], [0.77, 2.98, 19.95], [-3.44, 7.62, 19.95], [3.0, 0.85, 20.0], [3.9, 3.78, 19.94], [-1.33, 5.28, 19.96], [-0.4, 8.28, 19.96], [6.06, 1.49, 19.94], [6.96, 4.5, 19.94], [1.74, 5.97, 19.96], [2.68, 8.94, 19.95], [4.88, 6.74, 20.0], [-0.99, 3.49, 20.52], [1.18, 1.27, 20.56], [2.13, 4.2, 20.49], [-2.11, 8.88, 20.52], [4.35, 2.07, 20.63], [5.26, 4.96, 20.63], [0.0, 6.51, 20.6], [0.94, 9.51, 20.49], [7.31, 2.73, 20.63], [-3.06, 5.83, 20.49], [3.12, 7.15, 20.52], [9.59, 0.39, 20.56], [6.15, 8.11, 20.56], [-3.86, 8.58, 2.62], [0.15, 2.16, 2.62], [-1.92, 5.5, 2.99], [0.06, 8.74, 2.99], [3.75, 2.16, 2.61], [1.87, 5.4, 2.99], [3.71, 8.85, 2.62], [7.55, 2.19, 2.61], [5.62, 5.47, 2.61], [5.52, 7.63, 3.41], [9.47, 1.21, 3.41], [7.48, 4.37, 3.43], [-1.89, 7.68, 3.45], [1.93, 0.99, 3.41], [-0.04, 4.34, 3.45], [1.92, 7.61, 3.46], [5.67, 1.16, 3.43], [3.78, 4.33, 3.42], [0.0, 0.02, 4.29], [9.36, 3.29, 4.3], [7.44, 6.57, 4.25], [3.79, 0.06, 4.3], [1.89, 3.19, 4.23], [-0.0, 6.55, 4.31], [7.59, 0.09, 4.25], [5.64, 3.29, 4.22], [3.77, 6.51, 4.3], [-1.9, 7.64, 5.77], [1.86, 1.09, 5.75], [-0.0, 4.39, 5.76], [1.88, 7.65, 5.76], [5.64, 1.11, 5.74], [3.75, 4.41, 5.75], [5.61, 7.66, 5.76], [9.44, 1.13, 5.75], [7.54, 4.39, 5.75], [-3.76, 6.56, 6.55], [0.0, 0.04, 6.65], [-1.84, 3.3, 6.58], [-0.0, 6.56, 6.57], [-1.89, 9.78, 6.58], [1.86, 3.31, 6.52], [3.73, 6.59, 6.58], [1.88, 9.8, 6.54], [5.65, 3.31, 6.48], [-3.78, 8.7, 7.4], [0.03, 2.2, 7.38], [-1.87, 5.46, 7.35], [-0.0, 8.73, 7.36], [3.77, 2.22, 7.12], [1.87, 5.49, 7.34], [3.76, 8.76, 7.38], [7.54, 2.22, 7.19], [5.62, 5.48, 7.22], [-0.02, 6.58, 8.82], [-1.94, 9.73, 8.84], [1.88, 3.33, 8.77], [3.72, 6.68, 8.83], [7.49, 0.05, 8.8], [5.72, 3.32, 8.72], [7.53, 6.49, 8.82], [0.01, 0.06, 8.96], [-1.77, 3.3, 8.84], [-1.81, 5.43, 9.76], [-3.84, 8.57, 9.87], [0.22, 2.24, 9.9], [1.85, 5.59, 9.8], [-0.1, 8.71, 9.8], [3.74, 2.19, 9.36], [5.59, 5.47, 9.46], [3.67, 8.87, 9.88], [7.58, 2.21, 9.4], [-1.92, 7.57, 10.22], [2.07, 1.03, 10.32], [0.06, 4.4, 10.19], [1.82, 7.74, 10.21], [5.69, 1.21, 10.17], [3.7, 4.46, 10.01], [5.47, 7.56, 10.28], [9.44, 1.32, 10.27], [7.47, 4.38, 10.16], [-3.46, 7.61, 12.35], [-1.35, 5.28, 12.27], [-0.37, 8.29, 12.28], [0.77, 2.91, 12.31], [1.75, 5.93, 12.25], [2.7, 8.94, 12.34], [2.98, 0.76, 12.5], [3.96, 3.73, 12.55], [4.83, 6.75, 12.46], [-0.0, -0.03, 12.62], [6.05, 1.48, 12.5], [6.96, 4.48, 12.45], [9.08, 2.19, 12.46], [-2.13, 8.79, 13.03], [0.01, 6.5, 12.92], [0.94, 9.49, 13.01], [2.15, 4.17, 12.96], [3.06, 7.19, 13.0], [9.55, 0.45, 13.11], [4.31, 1.95, 13.14], [5.24, 5.0, 13.08], [6.1, 8.01, 13.12], [1.25, 1.23, 13.13], [7.36, 2.72, 13.08], [-3.05, 5.81, 13.0], [-0.92, 3.5, 13.0], [-3.02, 5.77, 14.91], [-0.89, 3.5, 14.9], [0.01, 6.5, 14.84], [1.28, 1.25, 15.0], [2.15, 4.23, 14.9], [3.04, 7.22, 14.9], [-2.14, 8.76, 14.92], [4.33, 1.98, 15.01], [5.22, 5.0, 14.97], [6.1, 8.0, 14.99], [0.89, 9.48, 14.92], [7.37, 2.73, 14.96], [9.54, 0.47, 14.99], [-1.71, 7.0, 15.52], [0.42, 4.75, 15.5], [1.31, 7.73, 15.52], [2.59, 2.5, 15.58], [3.47, 5.48, 15.54], [4.34, 8.47, 15.55], [4.79, 0.23, 15.57], [5.64, 3.24, 15.58], [6.53, 6.25, 15.57], [-3.88, 9.26, 15.56], [7.8, 0.97, 15.57], [8.67, 4.0, 15.54], [-0.46, 1.76, 15.56], [8.68, 3.99, 17.45], [-0.46, 1.76, 17.44], [0.42, 4.76, 17.42], [-3.88, 9.28, 17.44], [2.58, 2.52, 17.47], [3.48, 5.51, 17.45], [-1.71, 7.01, 17.42], [4.77, 0.24, 17.47], [5.64, 3.25, 17.46], [6.55, 6.26, 17.46], [1.31, 7.74, 17.42], [7.8, 0.96, 17.46], [4.35, 8.48, 17.43], [-1.3, 5.26, 18.06], [0.82, 3.01, 18.05], [1.73, 5.99, 18.06], [3.02, 0.79, 18.08], [3.91, 3.76, 18.06], [4.82, 6.74, 18.08], [-0.42, 8.25, 18.06], [6.06, 1.49, 18.07], [6.96, 4.49, 18.06], [-3.43, 7.54, 18.05], [2.62, 8.96, 18.05], [9.08, 2.21, 18.08], [0.0, -0.01, 17.98], [4.63, 2.9, 10.82]]}, "notes_on_the_results": {"doubts": ["For B as an interstitial, at the interface: its route along [-101] passes a form with an atom on another element's site, and such routes weren't sought systematically.", "For B as an interstitial, at the interface: its route along [1-21] passes a form with an atom on another element's site, and such routes weren't sought systematically.", "For B as an interstitial, in the perfect crystal: its lowest form has an atom on another element's site, and might come apart. Such forms weren't sought systematically, so other cells may have one that was missed. In r²SCAN, at the relaxations' settings, it lies 1.57 eV under the lowest relaxed form with none, from which its barriers would be that much lower. Its routes don't pass that form, so its barriers assume equilibrium between the forms, and leaving it may take more.", "For B as an interstitial, in the perfect crystal: its route in any direction passes a form with an atom on another element's site, and such routes weren't sought systematically.", "For B as an interstitial, in the perfect crystal: its lowest form also has Co of the clean cell over 0.7 Å from any site, as when the guest pushes an atom aside or takes its place."]}, "run_times": ["search for forms and paths on the learned potential PET-MAD, 2 runs (97 to 213 atoms): 3 to 5,849 s each on 16 vCPUs (AMD EPYC).", "r²SCAN relaxations of forms, paths and saddles in the DFT code, 9 runs (213 atoms): 12 to 121 s each on one H100.", "force constants on the learned potential PET-MAD, from which DFT's optimiser starts, 7 runs (213 atoms): 62 to 413 s each on 8 vCPUs (AMD EPYC, Intel Xeon).", "search for forms and paths on the learned potential PET-MAD, 14 runs (97 to 213 atoms): 2 to 3,120 s each on 8 vCPUs (AMD EPYC, Intel Xeon).", "r²SCAN single point, with a search for lower electronic states, in the DFT code, 10 runs (213 atoms): 41 to 87 s each on one H100.", "PBEsol stresses of the perfect crystal, for its lattice, in the DFT code (3 atoms): 6 s on 16 vCPUs (AMD EPYC).", "PBEsol single point, with a search for lower electronic states, in the DFT code, 2 runs (213 atoms): 20 to 21 s each on one H100.", "RPBE stresses of the perfect crystal, for its lattice, in the DFT code (3 atoms): 6 s on 16 vCPUs (AMD EPYC).", "RPBE single point, with a search for lower electronic states, in the DFT code, 2 runs (213 atoms): 21 to 28 s each on one H100.", "r²SCAN single point, with a search for lower electronic states, in the DFT code (212 atoms): 608 s on 16 vCPUs (AMD EPYC).", "PBEsol single point, with a search for lower electronic states, in the DFT code (212 atoms): 225 s on 16 vCPUs (AMD EPYC).", "RPBE single point, with a search for lower electronic states, in the DFT code (212 atoms): 487 s on 16 vCPUs (Intel Xeon).", "r²SCAN relaxations of forms, paths and saddles in the DFT code, 7 runs (97 atoms): 127 to 658 s each on 8 vCPUs (AMD EPYC, AMD EPYC 9755, Intel Xeon, Intel Xeon 6975P-C).", "r²SCAN single point, with a search for lower electronic states, in the DFT code, 6 runs (96 to 97 atoms): 340 to 712 s each on 8 vCPUs (AMD EPYC, AMD EPYC 9755, Intel Xeon).", "PBEsol single point, with a search for lower electronic states, in the DFT code, 3 runs (96 to 97 atoms): 149 to 225 s each on 8 vCPUs (AMD EPYC, AMD EPYC 9755).", "RPBE single point, with a search for lower electronic states, in the DFT code, 3 runs (96 to 97 atoms): 137 to 263 s each on 8 vCPUs (AMD EPYC, AMD EPYC 9755)."]}